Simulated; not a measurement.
{"property": "formation energy and charge levels of a defect in a 2D semiconductor or insulator", "host": "monolayer SnSe₂ (1T)", "formula": "SnSe2", "defect": "an interstitial of C inside the layer", "symbol": "C_i", "series": ["Interstitials in monolayer SnSe₂, with what is put in changing", "Monolayers with C as an interstitial, with the host changing"], "method": "Plane-wave PAW DFT in our DFT code, on a free-standing monolayer that repeats only in its plane, with no symmetry and no vibrations. r²SCAN+rVV10 made 106 rough relaxations in a cell of 36 sites at one k-point, from different sites, remade bonds, random moves and net spins, and from the lowest neutral shapes among 120 relaxations in a learned potential. The search had no starts from the learned potential PET-MAD. In 3,051 other cases its starts gave a neutral form over 0.1 eV (4% of a typical gap) below the other first starts' in 1.0%, and such a form of another defect in 2.4%. That test covered only neutral states. r²SCAN+rVV10 relaxed the lowest few at each charge in the main cell of 108 sites at Γ, and HSE06, which has no dispersion here, relaxed the lowest few of those, and each charge's shape at the next. r²SCAN+rVV10 also tried HSE06's lowest. rev-vdW-DF2 relaxed only r²SCAN+rVV10's lowest, or failing that HSE06's. Each of these three functionals has its own lattice, which is held. Forces were brought under 0.025 eV/Å. The charges from −2 to +2 were tried. The screened hybrid is a single point on HSE06's structure. It is r²SCAN with a share of exact exchange that follows the sheet's calculated screening, from 10% at short range to 100% at long range. Spin–orbit coupling is only in the values that name it, which are single points with any moment along the normal. Each listed charge's lowest state in the main cell was tested by our DFT code's search for lower electronic states. A charged cell is corrected to a lone defect by our own form of the dielectric-slab correction (after Komsa and others, Phys. Rev. X 4, 031044), with r²SCAN+rVV10's static polarisabilities and the far atoms' potentials. The large cell has 192 sites.", "lab_check_and_known_error": "This kind missed its lab check for levels, sites and ionisation energies, and passed it for the type of doping. The levels were measured by tunnelling in Mo and W dichalcogenides on substrates, while these sheets are free, and are themselves uncertain by 0.1 to 0.35 eV. With spin–orbit shifts added, HSE06's one-electron levels missed 21 measured depths by 0.30 eV on average (14% of the gap, against a mark of 10%), mostly by being shallower, and ordered 87% of clearly different pairs rightly. Its charge transition levels missed 12 by 0.29 eV (15%), the screened hybrid's by 0.27 (14%), and both ordered only 55% rightly. HSE06 had the measured type of doping in 24 of 26 cases, and the site, shape or spin in 10 of 14, some of them measured on thicker crystals, and two hosts' ionisation energies missed by 3% on average. Before doubtful measurements were set aside those were 25 of 29, 10 of 15 and, for three hosts, 6%. No formation energy was checked against a measurement. In r²SCAN+rVV10, and mostly in Mo and W dichalcogenides, a cell about twice as large moved formation energies and levels by 0.02 eV on average (under 1% of the mean energy or gap), though a shallow carrier's can move by 0.2. In that functional VASP repeated 49 formation energies to 0.02 eV on average (0.7% of their mean size), and 99 levels to under 0.01 eV (0.3% of the gap). In 59 cases from across this kind, a search with three times the starts found an HSE06 state that was over 0.1 eV lower (4% of a typical gap) at 10 of 195 charges, by up to 0.85 eV, though at none in a Mo or W dichalcogenide.", "definitions": "A defect counts as named while its guests stay near their sites and no other atom leaves its own by most of a bond. Other defects of the same atoms, such as swaps, weren't searched in full. Charge transition levels are thermodynamic, between the lowest shapes and spins found at each charge, and include the weakly screened energy of charging a sheet in vacuum. Of the band gaps, only the screened hybrid's and G₀W₀'s have that energy too, so a level just beyond another method's edge (a negative depth) can be inside a free sheet's gap. The screened hybrid's depths can be a few tenths of an eV too large, as its gap is mostly wider than G₀W₀'s and lacks spin–orbit coupling. A substrate or a dielectric would narrow the gap, and make donors and acceptors shallower. A carrier spreads over the cell if its mean weight on the outer half of the atoms is over 60% of that on all. A charge that is only such a carrier isn't counted, and a method that doesn't hold a charge has no value for its levels. A defect that is positive at mid-gap acts as a donor, and one that is negative as an acceptor, while a neutral one may still be a deep trap. There two charges are given where a level lies within 0.1 eV, and a neutral defect's spread carrier counts as given up. The screening length is 2π times the in-plane polarisability. One-electron levels are Kohn–Sham eigenvalues above that method's valence band, aligned by the far atoms with no charge correction. They're among the ten bands on either side of the last filled one, less those that spread over the cell. Without spin or spin–orbit coupling each holds two electrons. HSE06's solid reservoirs have r²SCAN+rVV10's cells, which are scaled to its own minimum unless they hold layers, chains or molecules. In a limit that is rich in one of the host's elements, the monolayer sets the other's, and no further compound is considered. A method in which the monolayer is unstable against its elements has no such limits. Heights count from the bent sheet, and nearest atoms are in Å from the defect's middle, with z along the normal. Moments are Hirshfeld's. A small v is a vacancy.", "notes": ["C_i(0) has another spin within 0.05 eV in HSE06, so its spin is undecided.", "At the charge -1 the atoms ended as another defect than HSE06's, or didn't settle, in rev-vdW-DF2, so those values are left out.", "At the charge -2, HSE06 didn't hold a further electron at the defect.", "In the screened hybrid the charge -1 is stable over less than 0.15 eV, which is within the method's error."], "host_values": {"lattice_constants_Å": {"HSE06": [3.823], "r²SCAN+rVV10": [3.815], "rev-vdW-DF2": [3.848]}, "bonds_in_HSE06_Å": {"Sn–Se": [2.7]}, "band_gap_eV": {"HSE06": 1.52, "screened hybrid": 2.36, "r²SCAN+rVV10": 1.1, "rev-vdW-DF2": 0.71, "r²SCAN+rVV10 with spin–orbit coupling": 1.08, "G₀W₀ from r²SCAN, on HSE06's structure": 2.19}, "valence_band_from_the_vacuum_eV": {"HSE06": -6.58, "screened hybrid": -7.05, "r²SCAN+rVV10": -6.34, "rev-vdW-DF2": -6.17, "r²SCAN+rVV10 with spin–orbit coupling": -6.29}, "static_screening_length_in_r²SCAN+rVV10_Å": 57.8, "carriers_trapped_by_the_perfect_sheet": {"about": "In the same cells and methods, the sheet with no defect was searched for a pair of holes or of electrons that traps itself, from joined atoms and broken bonds, and in HSE06 for a single carrier, from a few distortions. A positive depth means that they are lower trapped than in the band, and a negative one that the state is metastable. No barrier to trapping was calculated, and none of this was checked against a measurement.", "states": [{"carriers": "two holes", "structure_in_HSE06": "Of the host's atoms, these have drawn together: Se–Se from 3.82 to 2.39 Å. Of the host's atoms, these have drawn apart: Se–Sn from 2.70 to 3.85 Å (×2). The sheet bends by 0.2 Å across the cell.", "transition": "(+2/0)", "above_the_valence_band_eV": {"HSE06": -0.08, "screened hybrid": 0.24, "r²SCAN+rVV10": -0.44}}]}, "formation_energy_eV_per_formula_unit": {"HSE06": -1.22, "r²SCAN+rVV10": -1.11, "rev-vdW-DF2": -0.81}}, "formation_energy_when_neutral_eV": {"caution": "Some of these results are doubtful; see the notes after them.", "from graphite": {"HSE06": 3.2, "r²SCAN+rVV10": 3.08, "rev-vdW-DF2": 2.35, "r²SCAN+rVV10 in the large cell": 3.17}, "notes_on_the_results": {"caution": ["The defect overlaps its images, so this value depends on the cell's size. In r²SCAN+rVV10 it moves by +0.39 eV from Γ to the zone's boundary. In r²SCAN+rVV10 and rev-vdW-DF2 a carrier spreads over the cell, unlike in HSE06."]}}, "energy_released_as_the_free_neutral_atom_joins_the_sheet_eV": {"HSE06": 4.49, "r²SCAN+rVV10": 4.63, "rev-vdW-DF2": 5.46, "r²SCAN+rVV10 in the large cell": 4.54}, "charge_with_the_Fermi_level_at_mid_gap": {"HSE06": "+1", "screened hybrid": "+1", "r²SCAN+rVV10": "+1"}, "charges_stable_within_the_gap": {"HSE06": [2, 1, 0], "screened hybrid": [2, 1, 0, -1]}, "charge_transition_levels": [{"transition": "(+2/+1)", "caution": "Some of these results are doubtful; see the notes after them.", "from_the_vacuum_eV": {"HSE06": -6.02, "screened hybrid": -6.06, "r²SCAN+rVV10": -6.16, "rev-vdW-DF2": -6.37, "r²SCAN+rVV10 with spin–orbit coupling": -6.15, "r²SCAN+rVV10 in the large cell": -6.12}, "above_the_valence_band_eV": {"HSE06": 0.55, "screened hybrid": 0.99, "r²SCAN+rVV10": 0.17, "rev-vdW-DF2": -0.19, "r²SCAN+rVV10 with spin–orbit coupling": 0.14, "r²SCAN+rVV10 in the large cell": 0.21}, "below_the_conduction_band_eV": {"HSE06": 0.97, "screened hybrid": 1.37, "r²SCAN+rVV10": 0.93, "rev-vdW-DF2": 0.91, "r²SCAN+rVV10 with spin–orbit coupling": 0.93, "r²SCAN+rVV10 in the large cell": 0.89}, "notes_on_the_results": {"caution": ["The defect overlaps its images, so this value depends on the cell's size. In r²SCAN+rVV10 it moves by +0.13 eV from Γ to the zone's boundary. In r²SCAN+rVV10, rev-vdW-DF2 and r²SCAN+rVV10 with spin–orbit coupling a carrier spreads over the cell, unlike in HSE06."]}}, {"transition": "(+1/0)", "caution": "Some of these results are doubtful; see the notes after them.", "from_the_vacuum_eV": {"HSE06": -5.54, "screened hybrid": -5.56, "r²SCAN+rVV10": -5.67, "rev-vdW-DF2": -5.88, "r²SCAN+rVV10 with spin–orbit coupling": -5.65, "r²SCAN+rVV10 in the large cell": -5.63}, "above_the_valence_band_eV": {"HSE06": 1.04, "screened hybrid": 1.49, "r²SCAN+rVV10": 0.67, "rev-vdW-DF2": 0.3, "r²SCAN+rVV10 with spin–orbit coupling": 0.64, "r²SCAN+rVV10 in the large cell": 0.71}, "below_the_conduction_band_eV": {"HSE06": 0.49, "screened hybrid": 0.87, "r²SCAN+rVV10": 0.43, "rev-vdW-DF2": 0.42, "r²SCAN+rVV10 with spin–orbit coupling": 0.43, "r²SCAN+rVV10 in the large cell": 0.4}, "notes_on_the_results": {"caution": ["The defect overlaps its images, so this value depends on the cell's size. In r²SCAN+rVV10 it moves by +0.25 eV from Γ to the zone's boundary. In r²SCAN+rVV10, rev-vdW-DF2 and r²SCAN+rVV10 with spin–orbit coupling a carrier spreads over the cell, unlike in HSE06."]}}, {"transition": "(0/-1)", "caution": "Some of these results are doubtful; see the notes after them.", "from_the_vacuum_eV": {"HSE06": -4.41, "screened hybrid": -4.76, "r²SCAN+rVV10": -4.52, "r²SCAN+rVV10 with spin–orbit coupling": -4.52, "r²SCAN+rVV10 in the large cell": -4.57}, "above_the_valence_band_eV": {"HSE06": 2.17, "screened hybrid": 2.28, "r²SCAN+rVV10": 1.82, "r²SCAN+rVV10 with spin–orbit coupling": 1.78, "r²SCAN+rVV10 in the large cell": 1.77}, "below_the_conduction_band_eV": {"HSE06": -0.64, "screened hybrid": 0.08, "r²SCAN+rVV10": -0.71, "r²SCAN+rVV10 with spin–orbit coupling": -0.7, "r²SCAN+rVV10 in the large cell": -0.67}, "notes_on_the_results": {"caution": ["The defect overlaps its images, so this value depends on the cell's size. In r²SCAN+rVV10 it moves by -0.28 eV from Γ to the zone's boundary. In r²SCAN+rVV10 and r²SCAN+rVV10 with spin–orbit coupling a carrier spreads over the cell, unlike in HSE06. At the charge -1 the carrier is lower when spread over the cell in HSE06 and r²SCAN+rVV10, where a higher state that holds it is counted. At the charge -1 the same atoms were 0.5 eV lower as another defect, in r²SCAN+rVV10's rough search, which isn't counted."]}}], "agreement_of_the_methods": "HSE06, r²SCAN+rVV10 and rev-vdW-DF2 agree on the sign of the formation energy from the elements, and span 0.85 eV, or 27% of the largest. HSE06, screened hybrid and r²SCAN+rVV10 agree on its charge at mid-gap. From the vacuum, the 4 functionals' (+2/+1) levels span 0.35 eV, or 23% of HSE06's gap. From the vacuum, the 4 functionals' (+1/0) levels span 0.34 eV, or 22% of HSE06's gap. From the vacuum, the 3 functionals' (0/-1) levels span 0.35 eV, or 23% of HSE06's gap.", "states": [{"charge": 2, "method": "HSE06", "net_spin_μB": 0, "structure": "One Sn lies 1.26 Å along the normal from a site of Sn, with 1 C at 2.15 Å and 3 Se at 2.53 Å. From it, that site's other neighbours are 3 Se at 3.38 Å. One C lies 0.90 Å along the normal from a site of Sn, with 3 Se at 1.98 Å and 1 Sn at 2.15 Å. Around a taken site of Sn, Se–Se has closed from 3.82 to 3.24 Å (×3). The sheet bends by 0.3 Å across the cell.", "Bader_charges_e": ["Sn +1.39", "C -0.80"], "one_electron_levels_in_the_gap_eV": {"HSE06": [], "r²SCAN+rVV10 with spin–orbit coupling": []}, "charge_correction_eV": 2.23, "nearest_atoms": ["Sn 0.00 0.00 -1.47", "C 0.00 0.00 0.68", "Se 0.00 1.87 1.34", "Se -1.62 -0.93 1.34", "Se 1.62 -0.94 1.34", "Se 2.14 1.23 -2.04", "Se 0.00 -2.47 -2.04", "Se -2.14 1.23 -2.04", "Sn 3.86 0.02 -0.19", "Sn 1.94 3.33 -0.19", "Sn -1.91 -3.35 -0.19", "Sn -3.86 0.02 -0.19", "Sn -1.95 3.33 -0.19", "Sn 1.91 -3.35 -0.19"]}, {"charge": 1, "method": "HSE06", "net_spin_μB": 1, "structure": "One Sn lies 1.25 Å along the normal from a site of Sn, with 1 C at 2.15 Å and 3 Se at 2.52 Å. From it, that site's other neighbours are 3 Se at 3.36 and 3.38 (×2) Å. One C lies 0.90 Å along the normal from a site of Sn, with 3 Se at 1.98 Å and 1 Sn at 2.15 Å. Around a taken site of Sn, Se–Se has closed from 3.82 to 3.22 Å and Se–Se has closed from 3.82 to 3.24 Å (×2). The sheet bends by 0.2 Å across the cell.", "largest_moments_μB": ["Sn 0.06", "Sn 0.06"], "Bader_charges_e": ["Sn +1.39", "C -0.80"], "one_electron_levels_in_the_gap_eV": {"HSE06": ["1.22: up, filled, 67% on Se, 33% on Sn"], "r²SCAN+rVV10 with spin–orbit coupling": []}, "charge_correction_eV": 0.59, "nearest_atoms": ["Sn -0.01 -0.01 -1.47", "C 0.01 0.01 0.69", "Se 0.02 1.87 1.35", "Se 1.62 -0.92 1.35", "Se -1.61 -0.93 1.34", "Se -0.01 -2.46 -2.05", "Se -2.14 1.22 -2.05", "Se 2.12 1.23 -2.05", "Sn -3.85 0.03 -0.19", "Sn 3.85 0.01 -0.20", "Sn -1.90 -3.35 -0.20", "Sn 1.93 3.33 -0.20", "Sn -1.95 3.34 -0.18", "Sn 1.91 -3.35 -0.18"]}, {"charge": 0, "method": "HSE06", "net_spin_μB": 0, "structure": "One Sn lies 1.25 Å along the normal from a site of Sn, with 1 C at 2.16 Å and 3 Se at 2.52 Å. From it, that site's other neighbours are 3 Se at 3.35 and 3.38 (×2) Å. One C lies 0.90 Å along the normal from a site of Sn, with 3 Se at 1.97 Å and 1 Sn at 2.16 Å. Around a taken site of Sn, Se–Se has closed from 3.82 to 3.19 Å, Se–Se has closed from 3.82 to 3.23 Å and Se–Se has closed from 3.82 to 3.24 Å. The sheet bends by 0.2 Å across the cell.", "Bader_charges_e": ["Sn +1.39", "C -0.81"], "one_electron_levels_in_the_gap_eV": {"HSE06": ["1.19: filled, 67% on Se, 33% on Sn"], "r²SCAN+rVV10 with spin–orbit coupling": []}, "nearest_atoms": ["Sn -0.01 0.00 -1.47", "C 0.01 0.00 0.69", "Se 0.04 1.86 1.36", "Se 1.63 -0.90 1.36", "Se -1.60 -0.93 1.33", "Se -2.14 1.21 -2.07", "Se -0.02 -2.45 -2.07", "Se 2.12 1.23 -2.05", "Sn -1.89 -3.34 -0.21", "Sn -3.84 0.04 -0.20", "Sn 3.84 0.00 -0.20", "Sn 1.92 3.33 -0.21", "Sn -1.95 3.34 -0.15", "Sn 1.92 -3.35 -0.16"], "next_states_found": [{"higher_by_eV": {"HSE06": 0.04}, "net_spin_μB": 2, "structure": "One Sn lies 1.25 Å along the normal from a site of Sn, with 1 C at 2.16 Å and 3 Se at 2.52 Å. From it, that site's other neighbours are 3 Se at 3.37 Å. One C lies 0.91 Å along the normal from a site of Sn, with 3 Se at 1.97 Å and 1 Sn at 2.16 Å. Around a taken site of Sn, Se–Se has closed from 3.82 to 3.22 Å (×3). The sheet bends by 0.2 Å across the cell."}]}, {"charge": -1, "method": "HSE06", "net_spin_μB": 1, "structure": "One C lies 1.08 Å from the sheet's middle plane, with 1 Se at 1.80 Å and 2 Sn at 2.19 Å. Of the host's atoms, these have drawn apart: Se–Sn from 2.70 to 3.47 Å (×2).", "largest_moments_μB": ["C 0.50", "Sn 0.08", "Se 0.06", "Se 0.06"], "Bader_charges_e": ["C -0.95"], "one_electron_levels_in_the_gap_eV": {"HSE06": ["0.49: up, filled, 76% on Se, 15% on Sn, 9% on C", "0.66: up, filled, 55% on Se, 29% on C, 16% on Sn", "0.55: down, filled, 75% on Se, 16% on Sn, 10% on C"], "r²SCAN+rVV10 with spin–orbit coupling": ["0.41: filled", "0.45: filled", "0.61: filled"]}, "charge_correction_eV": 0.54, "nearest_atoms": ["C 0.00 0.00 1.11", "Se 1.18 0.68 2.28", "Sn -1.35 1.30 -0.01", "Sn 0.45 -1.82 -0.02", "Sn 2.68 1.55 0.17", "Se -1.47 -0.85 -1.72", "Se -1.46 -3.04 1.54", "Se -3.36 0.25 1.54", "Se 2.54 -0.64 -1.39", "Se 0.71 2.52 -1.39", "Se 2.44 -2.88 1.63", "Se -1.28 3.56 1.63", "Sn -3.28 -1.89 -0.10"]}], "lowest_neutral_shapes_of_the_search": [{"method": "r²SCAN+rVV10, roughly, in the small cell", "above_the_lowest_eV": 0.0, "net_spin_μB": 0, "structure": "One Sn lies 1.24 Å along the normal from a site of Sn, with 1 C at 2.17 Å and 3 Se at 2.51 and 2.53 (×2) Å. From it, that site's other neighbours are 3 Se at 3.38 (×2) and 3.45 Å. One C lies 0.93 Å along the normal from a site of Sn, with 3 Se at 1.95 and 2.00 (×2) Å and 1 Sn at 2.17 Å. Around a taken site of Sn, Se–Se has closed from 3.82 to 3.18 Å (×2) and Se–Se has closed from 3.82 to 3.28 Å."}, {"method": "r²SCAN+rVV10, roughly, in the small cell", "above_the_lowest_eV": 0.06, "net_spin_μB": 0, "structure": "One C lies 1.02 Å from the sheet's middle plane, bridging two atoms, with 2 Se at 1.90 and 1.96 Å and 2 Sn at 2.20 and 2.31 Å. Of the host's atoms, these have drawn apart: Se–Sn from 2.71 to 3.45 Å (×2) and Se–Sn from 2.71 to 4.01 Å. The sheet bends by 0.2 Å across the cell."}, {"method": "r²SCAN+rVV10, roughly, in the small cell", "above_the_lowest_eV": 0.26, "net_spin_μB": 0, "structure": "One C lies 1.06 Å from the sheet's middle plane, in a hollow, with 2 Se at 1.86 Å and 1 Sn at 2.11 Å. Of the host's atoms, these have drawn apart: Se–Sn from 2.71 to 3.36 Å (×2) and Se–Sn from 2.71 to 3.61 Å. The sheet bends by 0.2 Å across the cell."}, {"method": "r²SCAN+rVV10, roughly, in the small cell", "above_the_lowest_eV": 0.61, "net_spin_μB": 0, "structure": "One Sn lies 0.75 Å along the normal and 0.91 Å sideways from a site of Sn, with 1 C at 2.15 Å and 3 Se at 2.50 (×2) and 2.58 Å. From it, that site's other neighbours are 3 Se at 3.19, 3.34 and 3.39 Å. One C lies 0.23 Å along the normal and 0.99 Å sideways from a site of Sn, with 3 Se at 1.98 (×2) and 1.99 Å and 1 Sn at 2.15 Å. Around a taken site of Sn, Se–Se has closed from 3.82 to 3.16 Å, Se–Se has closed from 3.85 to 3.34 Å and Se–Se has closed from 3.85 to 3.37 Å."}], "run_times": ["r²SCAN+rVV10 single point in our DFT code (36 atoms): 18 s on 4 vCPUs (AMD EPYC).", "r²SCAN+rVV10 rough relaxations of the search, up to eight in turn, in our DFT code, 18 runs (37 atoms): 69 to 1,026 s each on 4 vCPUs (AMD EPYC, AMD EPYC 9755).", "relaxations with a learned potential, and not DFT (37 atoms): 12 s on one shared H100.", "r²SCAN+rVV10 single point in our DFT code, 6 runs (108 to 109 atoms): 45 to 201 s each on 16 vCPUs (AMD EPYC, AMD EPYC 9755, Intel Xeon 6975P-C).", "r²SCAN+rVV10 relaxation in our DFT code, 16 runs (109 atoms): 199 to 646 s each on 16 vCPUs (AMD EPYC 9755, Intel Xeon 6975P-C).", "HSE06 single point in our DFT code (108 atoms): 14 s on one H200.", "HSE06 relaxation in our DFT code, 9 runs (109 atoms): 13 to 23 s each on one H100.", "r²SCAN+rVV10 search for a lower electronic state in our DFT code, 5 runs (109 atoms): 327 to 549 s each on 16 vCPUs (AMD EPYC 9755, Intel Xeon 6975P-C).", "HSE06 search for a lower electronic state in our DFT code, 5 runs (109 atoms): 35 to 44 s each on one H100.", "screened hybrid single point in our DFT code (108 atoms): 36 s on one H200.", "screened hybrid single point with a search for a lower electronic state in our DFT code, 4 runs (109 atoms): 53 to 121 s each on one H100.", "rev-vdW-DF2 single point in our DFT code (108 atoms): 47 s on 16 vCPUs (AMD EPYC).", "rev-vdW-DF2 relaxation with a search for a lower electronic state in our DFT code, 4 runs (109 atoms): 135 to 721 s each on 16 vCPUs (AMD EPYC 9755, Intel Xeon 6975P-C).", "r²SCAN+rVV10 spin–orbit single point in our DFT code (108 atoms): 14 s on one H200.", "r²SCAN+rVV10 spin–orbit single point with a search for a lower electronic state in our DFT code, 4 runs (109 atoms): 14 to 38 s each on one H100.", "r²SCAN+rVV10 single point in our DFT code (192 atoms): 13 s on one H200.", "r²SCAN+rVV10 relaxation in our DFT code, 4 runs (193 atoms): 19 to 44 s each on one H100."]}